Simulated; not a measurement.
{"series": "On surfaces of ZrF₄, a metal atom takes 3 HCOO in exchange for the surface's halide", "what_changes": "the face or the site", "about": "These values are gathered from the members' own records, and the series may have further members that aren't given here. A pair of members is compared in the methods that have both. The methods disagree on it if two put it in opposite orders, each by more than any stated margin, and it's otherwise too close to tell if one is within that margin. Signs are counted likewise. A percentage is null where the mean size is within the margin. Agreement between methods doesn't show that they're right.", "quantities": [{"quantity": "the energy to take up the last ligand from its acid, in eV", "methods_and_checks": ["A model of a step in thermal atomic layer etching. Materials and reagents are varied systematically, so this pair needn't be a known or workable etch. Each value is the energy of its equation's right side less the left, so a large positive one is a very unfavourable step. What isn't in square brackets is a gas. Each gas is the one written molecule, though some would condense or form dimers, as those of Al and Ga do strongly. Plane-wave PAW DFT, with no zero-point terms. Learned potentials proposed the structures, r²SCAN+rVV10 converged them, and any other method is a single point on those. RPBE has no dispersion term, so can put a state that dispersion binds, as it does a large adsorbed molecule, far too high. This sort missed our check against the temperatures at which chlorosilanes and TiCl₄ begin to etch fluoride powders, which tests only an order. Over 17 cases, the energy of an atom's whole removal from one flat face in r²SCAN+rVV10 put 28 of 38 like pairs (74%) in the measured order, where the mark was 75% and chance gives 50%. Those cases rest on seven slabs, and no other ligand or sort of surface was tested. With two or more ligands on the atom, one search alone can miss a far lower form. "], "members": [{"member": "β-ZrF₄(-111)", "note": "[Zr with 2 HCOO] + HCOOH → [Zr with 3 HCOO] + HF.", "r²SCAN+rVV10": -0.05, "HSE06-D3(BJ)": 0.1, "ωB97M-V": -0.1}, {"member": "β-ZrF₄(100)", "note": "[Zr with 2 HCOO] + HCOOH → [Zr with 3 HCOO] + HF.", "r²SCAN+rVV10": -0.3, "HSE06-D3(BJ)": -0.2, "rev-vdW-DF2": -0.19, "RPBE": 0.4, "ωB97M-V": -0.35}, {"member": "β-ZrF₄(100) with one added ZrF₄ unit", "note": "[Zr with 2 HCOO] + HCOOH → [Zr with 3 HCOO] + HF. It starts from a rebuilt surface, 0.06 eV below the prepared one in r²SCAN+rVV10, in which the Zr atom has 6 F as neighbours. HSE06-D3(BJ), rev-vdW-DF2 and above all RPBE put the prepared surface below the rebuilt one, which shifts their values wherever only one side is rebuilt.", "r²SCAN+rVV10": -0.07, "HSE06-D3(BJ)": -0.18, "rev-vdW-DF2": -0.08, "RPBE": -0.01, "ωB97M-V": -0.09}]}, {"quantity": "the energy for the atom to leave with its ligands, in eV", "methods_and_checks": ["A model of a step in thermal atomic layer etching. Materials and reagents are varied systematically, so this pair needn't be a known or workable etch. Each value is the energy of its equation's right side less the left, so a large positive one is a very unfavourable step. What isn't in square brackets is a gas. Each gas is the one written molecule, though some would condense or form dimers, as those of Al and Ga do strongly. Plane-wave PAW DFT, with no zero-point terms. Learned potentials proposed the structures, r²SCAN+rVV10 converged them, and any other method is a single point on those. RPBE has no dispersion term, so can put a state that dispersion binds, as it does a large adsorbed molecule, far too high. This sort missed our check against the temperatures at which chlorosilanes and TiCl₄ begin to etch fluoride powders, which tests only an order. Over 17 cases, the energy of an atom's whole removal from one flat face in r²SCAN+rVV10 put 28 of 38 like pairs (74%) in the measured order, where the mark was 75% and chance gives 50%. Those cases rest on seven slabs, and no other ligand or sort of surface was tested. With two or more ligands on the atom, one search alone can miss a far lower form. "], "members": [{"member": "β-ZrF₄(-111)", "note": "[Zr with 3 HCOO] → [vacancy] + ZrF(HCOO)₃.", "r²SCAN+rVV10": 3.3, "HSE06-D3(BJ)": 2.93, "rev-vdW-DF2": 2.41, "RPBE": -0.07, "ωB97M-V": 3.34}, {"member": "β-ZrF₄(100)", "note": "[Zr with 3 HCOO] → [vacancy] + ZrF(HCOO)₃.", "r²SCAN+rVV10": 4.98, "HSE06-D3(BJ)": 4.55, "rev-vdW-DF2": 3.83, "RPBE": 0.67, "ωB97M-V": 5.1}, {"member": "β-ZrF₄(100) with one added ZrF₄ unit", "note": "[Zr with 3 HCOO] → [vacancy] + ZrF(HCOO)₃. It starts from a rebuilt surface, 0.06 eV below the prepared one in r²SCAN+rVV10, in which the Zr atom has 6 F as neighbours. HSE06-D3(BJ), rev-vdW-DF2 and above all RPBE put the prepared surface below the rebuilt one, which shifts their values wherever only one side is rebuilt.", "r²SCAN+rVV10": 3.54, "HSE06-D3(BJ)": 3.22, "rev-vdW-DF2": 2.77, "RPBE": 0.48, "ωB97M-V": 3.65}], "agreement": {"margin": 0.03, "all methods but RPBE": {"on_each_member's_sign": {"agree": 3, "disagree": 0}, "on_each_pair's_order": {"agree": 3, "disagree": 0}}, "all methods": {"on_each_member's_sign": {"agree": 2, "disagree": 1}, "on_each_pair's_order": {"agree": 3, "disagree": 0}}, "HSE06-D3(BJ) against r²SCAN+rVV10": {"on_each_member's_sign": {"agree": 3, "disagree": 0}, "on_each_pair's_order": {"agree": 3, "disagree": 0}, "mean_difference": -0.373, "mean_absolute_difference_as_percent_of_the_mean_size": 9.5, "mean_absolute_difference_in_changes_between_members_as_percent_of_their_mean_size": 6.5}, "rev-vdW-DF2 against r²SCAN+rVV10": {"on_each_member's_sign": {"agree": 3, "disagree": 0}, "on_each_pair's_order": {"agree": 3, "disagree": 0}, "mean_difference": -0.937, "mean_absolute_difference_as_percent_of_the_mean_size": 23.8, "mean_absolute_difference_in_changes_between_members_as_percent_of_their_mean_size": 22.6}, "ωB97M-V against r²SCAN+rVV10": {"on_each_member's_sign": {"agree": 3, "disagree": 0}, "on_each_pair's_order": {"agree": 3, "disagree": 0}, "mean_difference": 0.09, "mean_absolute_difference_as_percent_of_the_mean_size": 2.3, "mean_absolute_difference_in_changes_between_members_as_percent_of_their_mean_size": 4.8}, "RPBE against r²SCAN+rVV10": {"on_each_member's_sign": {"agree": 2, "disagree": 1}, "on_each_pair's_order": {"agree": 3, "disagree": 0}, "mean_difference": -3.58, "mean_absolute_difference_as_percent_of_the_mean_size": 90.9, "mean_absolute_difference_in_changes_between_members_as_percent_of_their_mean_size": 74.4}}}, {"quantity": "the energy of the whole removal from this site, in eV", "methods_and_checks": ["A model of a step in thermal atomic layer etching. Materials and reagents are varied systematically, so this pair needn't be a known or workable etch. Each value is the energy of its equation's right side less the left, so a large positive one is a very unfavourable step. What isn't in square brackets is a gas. Each gas is the one written molecule, though some would condense or form dimers, as those of Al and Ga do strongly. Plane-wave PAW DFT, with no zero-point terms. Learned potentials proposed the structures, r²SCAN+rVV10 converged them, and any other method is a single point on those. RPBE has no dispersion term, so can put a state that dispersion binds, as it does a large adsorbed molecule, far too high. This sort missed our check against the temperatures at which chlorosilanes and TiCl₄ begin to etch fluoride powders, which tests only an order. Over 17 cases, the energy of an atom's whole removal from one flat face in r²SCAN+rVV10 put 28 of 38 like pairs (74%) in the measured order, where the mark was 75% and chance gives 50%. Those cases rest on seven slabs, and no other ligand or sort of surface was tested. With two or more ligands on the atom, one search alone can miss a far lower form. "], "members": [{"member": "β-ZrF₄(-111)", "note": "[surface] + 3 HCOOH → [vacancy] + ZrF(HCOO)₃ + 3 HF.", "r²SCAN+rVV10": 3.24, "HSE06-D3(BJ)": 3.02, "rev-vdW-DF2": 2.75, "RPBE": 1.82, "ωB97M-V": 3.2}, {"member": "β-ZrF₄(100)", "note": "[surface] + 3 HCOOH → [vacancy] + ZrF(HCOO)₃ + 3 HF.", "r²SCAN+rVV10": 3.94, "HSE06-D3(BJ)": 3.7, "rev-vdW-DF2": 3.29, "RPBE": 1.95, "ωB97M-V": 3.95}, {"member": "β-ZrF₄(100) with one added ZrF₄ unit", "note": "[surface] + 3 HCOOH → [vacancy] + ZrF(HCOO)₃ + 3 HF. It starts from a rebuilt surface, 0.06 eV below the prepared one in r²SCAN+rVV10, in which the Zr atom has 6 F as neighbours. HSE06-D3(BJ), rev-vdW-DF2 and above all RPBE put the prepared surface below the rebuilt one, which shifts their values wherever only one side is rebuilt.", "r²SCAN+rVV10": 2.59, "HSE06-D3(BJ)": 2.14, "rev-vdW-DF2": 1.93, "ωB97M-V": 2.57}]}]}